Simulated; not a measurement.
{"formula": "Ta2Cr4Al3C3", "space_group": "C2/c", "property": "relaxed structure and formation energy", "method": {"name": "r²SCAN", "program": "dft", "known_error": "On magnetic metals in our tests, it missed measured formation enthalpies by 0.08 eV per atom and volumes by 2% on average. Its competing phases and elements may have used any of our builds. Put on one zero, their energies agreed within 0.13 meV per atom in nine of ten, but about one magnetic run in fifty ended in another state."}, "notes": ["A learned potential took the relaxation's first steps, and DFT finished it. No distortion of lower symmetry was looked for, except any that an order of spins or orbitals brings, so the crystal may be unstable against one.", "The values with spin–orbit coupling rest on a further run, with no atom moved and the spins started along c. All the others leave it out.", "The hull is built from a list of measured and predicted phases of these elements, in the same method. Most of those were relaxed by a learned potential and then loosely by DFT, which in a few left the potential's cell as it was.", "In our tests the cohesive energies of 22 transition metals missed by 0.4 eV per atom on average, and a compound carries its elements' errors in proportion.", "The states at the Fermi level are averaged over about 0.1 eV.", "A label such as Cr1 counts that element's sites, in the structure's order.", "The formation energy is relative to bcc Ta, antiferromagnetic bcc Cr, fcc Al and graphite.", "Our list of phases has no other structure of this formula, so none was compared.", "r²SCAN puts the magnetic metals Cr, Fe and Co too low in energy beside many of their compounds, so one that has been made can seem unstable, most of all where that element is among its competing phases. In our tests, the formation energies of CoSb, Co₂P, Zr₂Co, HfCo₂, FeGe, FeSi and Cr₃Si lay about 0.1 to 0.2 eV per atom above measured ones, but those of Pt's alloys with Cr or Fe (CrPt₃, FePt, FePt₃ and Fe₃Pt) lay about as far below.", "r²SCAN can give a metal moments that are too large, or that the real one lacks, and can choose the wrong order."], "values": {"formation_energy_eV_per_atom": -0.306, "energy_above_hull_meV_per_atom": 42, "cohesive_energy_eV_per_atom": 5.6, "band_gap_eV": 0.0, "states_at_fermi_level_per_eV_per_atom": 0.27, "unenhanced_sommerfeld_coefficient_mJ_per_K2_per_mol_of_atoms": 0.65, "density_g_per_cm3": 7.97, "volume_Å3_per_atom": 11.92, "magnetic_order": "antiferromagnetic", "kind_of_order_is_decided_in_this_method": true, "net_moment_μB_per_formula_unit": 0.0, "formation_energy_with_spin_orbit_eV_per_atom": -0.304, "band_gap_with_spin_orbit_eV": 0.0, "states_at_fermi_level_with_spin_orbit_per_eV_per_atom": 0.28, "dimensions_of_bonding": 3, "is_polar": false, "nearest_neighbours_Å": {"Cr–C": 1.96, "Ta–C": 2.2, "Al–Al": 2.56}, "neighbours": {"Ta": "3 C (2 at 2.20 and 1 at 2.21 Å), 8 Cr at 2.93 to 2.99 Å, 6 Al at 2.97 to 3.24 Å and 2 Ta at 3.28 and 3.53 Å", "Cr1 and Cr2": "3 C at 1.96 to 1.99 Å, 5 Cr at 2.61 to 2.96 Å, 3 Al at 2.63 to 2.64 Å and 4 Ta at 2.93 to 2.99 Å", "Al1 and Al2": "4 Al at 2.56 to 2.57 Å, 4 Cr at 2.63 to 2.64 Å and 4 Ta at 2.97 to 3.24 Å", "C1 and C2": "4 Cr at 1.96 to 1.99 Å and 2 Ta at 2.20 to 2.21 Å [CCr₄Ta₂ octahedron, angles 83 to 97°]"}, "lowest_mixture_of_other_formulas": [{"formula": "CrAl", "space_group": "Pm-3m", "share_of_atoms": 0.444, "formation_energy_eV_per_atom": -0.232, "structure_is_by_analogy": true}, {"formula": "TaC", "space_group": "Fm-3m", "share_of_atoms": 0.333, "formation_energy_eV_per_atom": -0.688, "structure_is_from": "the Materials Project"}, {"formula": "Cr4Al", "space_group": "I4/m", "share_of_atoms": 0.139, "formation_energy_eV_per_atom": -0.113, "structure_is_from": "Alexandria"}, {"formula": "C", "share_of_atoms": 0.083}], "energy_above_that_mixture_meV_per_atom": 42}, "structure": {"cell": {"a": 8.835, "b": 5.107, "c": 13.025, "beta": 103.2}, "sites": [["Ta", "8f", 0.046, 0.0832, 0.8893], ["Cr", "8f", 0.1088, 0.414, 0.0782], ["Cr", "8f", 0.2254, 0.417, 0.4218], ["Al", "4e", 0, 0.4455, 0.25], ["Al", "8f", 0.2349, 0.1507, 0.2498], ["C", "4c", 0.25, 0.25, 0], ["C", "8f", 0.0826, 0.2476, 0.5]], "relaxed_in": "r²SCAN", "before_relaxation": {"source": "a calculated one from the Open Quantum Materials Database", "space_group": "C2/c", "cell": {"a": 8.859, "b": 5.124, "c": 12.932, "beta": 103.39}, "sites": [["Ta", "8f", 0.046, 0.084, 0.8885], ["Cr", "8f", 0.1084, 0.4141, 0.0769], ["Cr", "8f", 0.226, 0.4165, 0.4231], ["Al", "4e", 0, 0.4348, 0.25], ["Al", "8f", 0.2396, 0.1545, 0.2494], ["C", "4c", 0.25, 0.25, 0], ["C", "8f", 0.0826, 0.2477, 0.4998]]}}, "notes_on_the_results": {"notes": ["Through its 3 C, Ta shares edges with 1 Ta and 2 Cr, and corners with 1 Ta (Ta–C–Ta 180°) and 8 Cr. Through its 3 C, each Cr shares edges with 1 Ta and 2 Cr, and corners with 4 Ta and 5 Cr (Cr–C–Cr 96 to 180°). That count leaves out Al."]}, "run_times": {"relaxation_and_ground_state": ["The learned potential PET-OMat, first guess at the structure, which DFT may not use (24 atoms): 8 s on 4 vCPUs (Intel Xeon).", "r²SCAN single point, 2 runs (24 atoms, 36 k-points, spin-polarised): 33 to 36 s each on 4 vCPUs (AMD EPYC).", "r²SCAN single point, 63 runs: from 13 s (24 atoms, 160 k-points, light settings) to 2.9 min (24 atoms, 160 k-points, spin-polarised, light settings) on 16 vCPUs (AMD EPYC), summing to 64 min.", "r²SCAN relaxation, 5 runs (24 atoms, 144 k-points, spin-polarised): from 33 s (5 steps) to 69 s (8 steps) on 16 vCPUs (AMD EPYC), summing to 4.6 min.", "r²SCAN single point with band energies (24 atoms, 300 k-points, bands at 233 k-points, spin-polarised): 3.0 min on 16 vCPUs (Intel Xeon).", "r²SCAN single point with density of states (24 atoms, 72 k-points, 576-point k-mesh for the density of states, spin-polarised): 54 s on 16 vCPUs (AMD EPYC).", "r²SCAN+SOC single point with density of states (24 atoms, 72 k-points, 576-point k-mesh for the density of states): 3.3 min on 16 vCPUs (AMD EPYC).", "Together these used 20 vCPU-hours."]}}